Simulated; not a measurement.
{"formula": "K2Pu2HfSe6", "space_group": "C2/m", "property": "electric field gradients and quadrupole couplings", "method": {"name": "r²SCAN+rVV10", "program": "dft", "known_error": "In our tests on 74 crystals, none a known magnet or with a U, 83 quadrupole couplings lay typically 10% from the measured ones, but small ones can be far off, and in four salts with nearly degenerate d orbitals Fe's Mössbauer splittings were mostly 1.6 to 3 times too large."}, "notes": ["The gradients are for atoms at rest. Vzz is the tensor's principal value of largest size. A coupling is the size of eQVzz/h, for the isotope's tabulated quadrupole moment Q (Stone, IAEA, INDC(NDS)-0833, 2021). A site's number counts its element's sites in the structure's order.", "Spin–orbit coupling is left out, which can move the gradients at and beside Pu and Hf. In our tests it moved some heavy elements' by next to nothing, and Bi's in Bi₂Se₃ by over half.", "The remaining notes are on the crystal's structure and ground state.", "A partly filled 5f shell has several states in r²SCAN, and a calculation can end in one that is up to 0.1 eV per atom above the lowest, with another gap and another ranking of the magnetic orders.", "r²SCAN puts the filled 5f levels of plutonium too high and the empty ones too low, so the real gap may be much wider than r²SCAN's.", "r²SCAN+rVV10 can choose the wrong magnetic order, or give one to a crystal that really has none."], "caution": "Some of these results are doubtful; see the notes after them.", "values": {"sites": {"K": {"Vzz_1e21_V_per_m2": -1.31, "asymmetry": 0.19, "isotope": "39K", "quadrupole_coupling_size_MHz": 1.91, "highest_NQR_line_MHz": 0.959}, "Pu": {"Vzz_1e21_V_per_m2": null}, "Hf": {"Vzz_1e21_V_per_m2": -2.38, "asymmetry": 0.87, "isotope": "177Hf", "quadrupole_coupling_size_MHz": 194, "highest_NQR_line_MHz": 38.2}, "Se1": {"Vzz_1e21_V_per_m2": 3.74, "asymmetry": 0.63}, "Se2": {"Vzz_1e21_V_per_m2": 4.8, "asymmetry": 0.56}}}, "structure": {"cell": {"a": 7.196, "b": 12.29, "c": 8.008, "beta": 107.9}, "sites": [["K", "4g", 0, 0.1724, 0], ["Pu", "4h", 0, 0.3336, 0.5], ["Hf", "2c", 0, 0, 0.5], ["Se", "4i", 0.2384, 0, 0.2981], ["Se", "8j", 0.226, 0.155, 0.703]], "relaxed_in": "r²SCAN+rVV10", "starting_structure": "a calculated one from the Alexandria database"}, "ground_state": {"method": "r²SCAN+rVV10", "program": "dft", "energy_above_hull_meV_per_atom": 20, "magnetic_order": "antiferromagnetic"}, "notes_on_the_results": {"notes": ["In 10²¹ V/m², Vzz comes out as +14.5 (asymmetry 0.24) at Pu. That isn't given as a value, since the f shell may be partly filled, and this calculation can't be relied on for which of its orbitals are filled.", "The gradients are those of the magnetic state, whose order, uneven filling of the orbitals or slight distortion can give a site a gradient or an asymmetry that the structure's symmetry forbids. Where it makes a site's atoms differ, the largest is given. Vzz runs from +12.1 to +14.5 at Pu, from +3.04 to +3.74 at Se1 and from +3.73 to +4.80 at Se2. An NQR line leaves out the hyperfine field of that order, which would split it.", "Where the asymmetry is near 1, Vzz's sign and axis say little.", "The remaining notes are on the crystal's structure and ground state.", "The ground state's moments on plutonium are the spins alone, without the orbital moments that spin–orbit coupling brings. The real moments on plutonium, and their order, may be quite different, or they may vanish.", "In its magnetic order, a distortion shifts atoms by up to 0.02 Å, which is averaged out in the structure that is given."]}, "run_times": {"this_property": ["r²SCAN+rVV10 single point with electric field gradients, with its SCF unconverged (44 atoms, 48 k-points, spin-polarised): 82 min on 16 vCPUs (Intel Xeon).", "r²SCAN+rVV10 single point with electric field gradients (44 atoms, 48 k-points, spin-polarised): 2.2 h on 16 vCPUs (Intel Xeon).", "Together these used 57 vCPU-hours."]}}